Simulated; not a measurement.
{"formula": "RbLiCl2", "space_group": "Cmcm", "property": "Bader charges", "method": {"name": "r²SCAN+rVV10, with Bader's analysis of the density", "program": "our DFT code", "known_error": "In our tests on over 100 crystals, our DFT code's and VASP's mean charges of an element differed by 0.01 e in the median, and by about 0.3 e at most, in perchlorates, where our DFT code's match a calculation with all the electrons."}, "notes": ["A Bader charge is not an oxidation state: in a salt it's usually smaller, and in an alloy it also counts how the atoms share the space.", "Our own script averages the atoms' charges, and gives any maximum of the density on a bond between two like atoms of a non-metal or metalloid to those atoms.", "The remaining notes are on the crystal's structure and ground state.", "The gap of a halide in r²SCAN+rVV10 is typically 25 to 35% too narrow, by our tests."], "values": {"mean_charges_e": {"Rb": 0.86, "Li": 0.9, "Cl": -0.88}, "mean_basin_volumes_Å3": {"Rb": 27.3, "Li": 3.6, "Cl": 36.6}}, "structure": {"cell": {"a": 4.09, "b": 14.351, "c": 7.098}, "sites": [["Rb", "4c", 0, 0.3705, 0.25], ["Li", "4c", 0, 0.1046, 0.25], ["Cl", "4a", 0, 0, 0], ["Cl", "4c", 0, 0.6907, 0.25]], "relaxed_in": "r²SCAN+rVV10", "starting_structure": "a calculated one from the Materials Project"}, "ground_state": {"method": "r²SCAN+rVV10", "program": "our DFT code", "energy_above_hull_meV_per_atom": 0, "magnetic_order": "none"}, "run_times": {"this_property": ["Our DFT code, r²SCAN+rVV10 single point with Bader charges (8 atoms, 192 k-points): 11 s on 4 vCPUs (AMD EPYC)."]}}